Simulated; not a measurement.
{"material": "amorphous Si₄₃N₂₇H₂₁C₉ at 2.401 g/cm³", "nominal_atomic_percent": {"C": 9.0, "H": 21.0, "N": 27.0, "Si": 43.0}, "how_its_cells_were_made": "Learned potentials (NEPs) cooled 6 melts of about 117 atoms (starting temperature 3700 to 4000 K) at 8 to 8.8 K/ps, at the stated density. Of several coolings of each, the amorphous one of lowest energy was annealed by the learned potential PET-MAD. The amorphous ones were 3 from NEP89 and 3 from the NEP fitted to PBEsol. VASP, in r²SCAN+rVV10 without spin, then relaxed each glass's atoms at 0 K. Springs hindered gas molecules from forming while it was hot. The density is an input. So fast a quench leaves far more dangling bonds than a real film has, and the composition may really crystallise or unmix.", "cell": "Number 4 of 6. One cell's values scatter about the glass's.", "atoms_in_the_cell": {"C": 11, "H": 24, "N": 32, "Si": 51}, "structure": {"method": "A learned potential's quench, last relaxed in r²SCAN+rVV10 by our DFT code.", "cubic_cell_side_angstrom": 11.21, "positions_angstrom": {"C": [[8.88, 3.06, 9.91], [10.25, 9.63, 1.12], [9.31, 1.45, 1.22], [3.06, 3.27, 8.78], [3.47, 8.98, 8.74], [0.69, 2.32, 10.7], [6.57, 1.87, 0.38], [10.13, 0.2, 9.54], [4.97, 10.85, 10.81], [6.27, 5.91, 3.44], [9.4, 7.16, 2.93]], "H": [[6.6, 9.11, 9.23], [1.58, 8.74, 1.69], [5.12, 6.52, 0.96], [1.78, 9.21, 4.55], [9.15, 5.84, 10.19], [3.73, 7.81, 4.31], [10.66, 3.81, 7.9], [3.23, 8.96, 0.21], [9.28, 8.72, 9.93], [0.9, 8.85, 10.57], [0.18, 5.22, 9.66], [4.61, 1.6, 2.36], [4.03, 10.42, 2.23], [7.29, 7.43, 1.2], [9.36, 8.19, 7.88], [3.46, 9.96, 6.12], [4.58, 1.05, 4.38], [5.47, 8.75, 1.21], [1.87, 7.55, 6.96], [5.65, 9.67, 7.09], [8.09, 1.31, 4.82], [1.58, 6.77, 4.61], [1.1, 3.86, 4.84], [6.58, 10.66, 4.95]], "N": [[6.67, 10.88, 2.3], [1.47, 0.86, 7.75], [3.16, 5.91, 2.59], [5.0, 4.05, 1.7], [2.05, 4.78, 0.23], [7.83, 10.52, 11.12], [9.55, 4.54, 1.25], [2.46, 3.18, 2.53], [9.54, 10.6, 6.72], [5.68, 2.38, 9.24], [8.91, 10.09, 3.84], [8.08, 6.73, 5.53], [10.11, 5.31, 5.2], [0.47, 5.21, 2.78], [0.52, 9.39, 8.15], [6.77, 8.4, 3.7], [10.64, 8.17, 5.63], [7.44, 3.34, 2.65], [8.29, 4.83, 7.65], [7.65, 3.85, 5.27], [4.97, 3.71, 4.71], [7.02, 4.78, 0.11], [1.92, 10.99, 10.3], [3.14, 2.17, 6.29], [0.11, 6.81, 0.54], [10.18, 2.96, 3.62], [3.58, 2.35, 0.09], [6.08, 1.8, 6.39], [2.12, 6.92, 9.48], [7.24, 0.49, 8.8], [4.33, 0.41, 8.04], [8.79, 2.04, 7.25]], "Si": [[0.72, 11.01, 8.95], [4.8, 3.94, 8.99], [4.03, 4.97, 5.63], [9.03, 0.45, 7.99], [8.72, 4.65, 10.95], [7.71, 2.25, 5.89], [4.83, 5.7, 2.19], [10.46, 5.96, 1.82], [1.12, 5.95, 10.55], [9.25, 3.48, 8.17], [4.65, 2.15, 5.36], [4.95, 1.48, 10.8], [3.02, 1.54, 7.97], [6.65, 5.35, 8.09], [5.81, 5.56, 10.28], [4.22, 9.98, 7.4], [1.29, 0.88, 0.42], [1.8, 8.22, 8.28], [7.31, 2.12, 9.94], [1.97, 4.76, 2.0], [3.9, 7.15, 9.18], [7.65, 0.56, 1.15], [9.41, 9.98, 10.71], [9.16, 3.08, 2.25], [6.6, 10.39, 9.98], [3.33, 9.96, 10.33], [10.31, 9.03, 7.12], [1.83, 1.46, 2.69], [5.84, 1.2, 7.93], [2.2, 3.24, 10.52], [10.0, 10.93, 4.97], [6.57, 4.15, 3.95], [1.22, 1.84, 6.24], [9.89, 9.01, 2.82], [5.27, 10.2, 1.44], [9.67, 6.97, 4.82], [7.5, 7.17, 2.65], [11.09, 4.33, 4.17], [0.48, 8.51, 0.71], [6.53, 3.53, 1.2], [0.31, 9.27, 4.49], [11.04, 1.41, 3.78], [10.19, 1.81, 10.67], [10.73, 0.22, 1.71], [2.42, 3.85, 7.0], [6.49, 7.16, 4.91], [7.2, 10.07, 3.75], [3.9, 2.76, 1.77], [5.18, 6.59, 6.84], [8.54, 5.13, 5.95], [2.99, 6.51, 4.22]]}}, "density": {"method": "It's an input.", "g_per_cm3": 2.4}, "pressure": {"method": "The static pressure at that density, in r²SCAN+rVV10 by our DFT code.", "known_error": "It was within 1.5 GPa of VASP's in 19 films. It depends on the quench, and isn't a prediction of a deposited film's stress.", "gpa": -1.8}, "thermal_conductivity": {"method": "Calculated by the harmonic theory of Allen and Feldman, in r²SCAN+rVV10 without spin, by our plane-wave PAW DFT code. That relaxed the cell's atoms again at its volume, to 0.003 eV/Å, and found its force constants by perturbation theory, at 500 eV and the k-point (¼, ¼, ¼). They were interpolated to 4×4×4 wavevectors. The long-ranged forces of the Born charges are left out in this cell, where the filled and empty levels at that k-point, which may be a defect's, lie within 0.5 eV, and the levels there are smeared by 0.05 eV. A mode's diffusivity sums its couplings to the others by the heat flux, and we gave that sum's delta function a Gaussian's standard deviation of 1.6 meV, which is four spacings of the lower half of the modes. The modes have Bose–Einstein statistics, and the structure is frozen at every temperature. Anharmonicity, the long free paths of sound waves, any electrons' heat and a film's interfaces are left out.", "known_error": "It failed its check, and can read far too low. For 17 films of silicon nitride, silicon and carbon at room temperature, it gave a median 0.7 of the measured value, and 0.4 to 1.0 for eight in ten. It told them apart no better than one constant does. Hydrogenated silicon came out at a third of the measured value, and a bulk diamond-like carbon at under a tenth. Three carbon films read 0.8 to 1.5 at room temperature, and 0.4 to 0.9 at 100 K.", "cautions": ["Some of these results are doubtful; see the notes after them."], "at_300_k_w_per_m_k": 0.773, "along_x_y_and_z_at_300_k_w_per_m_k": [0.849, 0.701, 0.768], "by_temperature_w_per_m_k": {"100 K": 0.34, "150 K": 0.505, "200 K": 0.624, "250 K": 0.71, "300 K": 0.773, "400 K": 0.855, "500 K": 0.904, "600 K": 0.935}, "notes_on_the_results": {"cautions": ["In this cell, halving or doubling the Gaussian changes the value at 100 K by 12%."]}}, "run_times": ["r²SCAN+rVV10 relaxation, perturbation theory and Allen–Feldman sums in our DFT code (118 atoms): 703 s on 16 vCPUs (AMD EPYC)."]}